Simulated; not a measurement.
{"formula": "Ca3LaNi8", "space_group": "R3m", "property": "magnetic ground state among collinear orders", "method": {"name": "r²SCAN", "program": "dft", "known_error": "On metals of V to Ni other than oxides and halides in our tests, it told rightly whether a magnet has a net moment or is an antiferromagnet in 82 of 96, made strong magnets' net moments 14% too large on average, and gave moments to 13 of 22 that have no magnetic order. Its competing phases and elements may have used any of our builds. Put on one zero, their energies agreed within 0.13 meV per atom in nine of ten, but about one magnetic run in fifty ended in another state."}, "notes": ["The moments are spins alone, and a site's is that within a sphere whose radius is about 0.4 of its atom's shortest bond.", "A label such as Ni1 counts that element's sites, in the structure's order.", "Moments that are too large can reverse the polarisation's sign, as they do in iron.", "In our tests r²SCAN made most magnetic metals' net moments too large, a few by over half. A weak moment can be several times too large, and even a large one may not be real."], "caution": "Some of these results are doubtful; see the notes after them.", "structure": {"cell": {"a": 5.062, "c": 24.837}, "sites": [["Ca", "3a", 0, 0, 0], ["Ca", "3a", 0, 0, 0.1232], ["Ca", "3a", 0, 0, 0.4946], ["La", "3a", 0, 0, 0.6213], ["Ni", "3a", 0, 0, 0.3105], ["Ni", "3a", 0, 0, 0.8091], ["Ni", "9b", 0.166, 0.834, 0.8925], ["Ni", "9b", 0.1665, 0.8335, 0.3935]], "relaxed_in": "r²SCAN", "starting_structure": "a calculated one from the Alexandria database"}, "values": {"magnetic_order": "ferromagnetic", "kind_of_order_is_decided_in_this_method": false, "net_moment_μB_per_formula_unit": 0.77, "magnetisation_T": 0.049, "site_moments_μB": {"Ni1": 0.11, "Ni2": 0.15, "Ni3": 0.11, "Ni4": 0.14}, "spin_polarisation_at_fermi_level_percent": -14}, "ground_state": {"method": "r²SCAN", "program": "dft", "energy_above_hull_meV_per_atom": 15}, "notes_on_the_results": {"notes": ["The polarisation is averaged over about 0.1 eV, and is negative since it favours the minority spin.", "The magnetic order is undecided, since the lowest states are too close to rank with confidence. One of them has a net moment of 0.4 μB per formula unit, and the values are for another. DFT often gives a metal weak moments that the real one lacks, so this one's may not be real.", "This is the lowest state found from ten collinear starts. With the full k-points, and relaxed only where that promised a gain, the best other state, which has no moments, lies 0.8 meV per Ni higher."]}}